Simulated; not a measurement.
{"material": "amorphous Hf₀.₈Ta₀.₂O₁.₂₈N₀.₅₅ on 4H-SiC", "family": "amorphous insulators on GaN and silicon carbide", "design": {"channel": "4H-SiC", "host": "Hf", "guest": "Ta", "share": 0.2, "nitrogen": 0.3}, "what": "one periodic stack of amorphous Hf₀.₈Ta₀.₂O₁.₂₈N₀.₅₅ and 4H-SiC(0001), with two interfaces", "formula": "Hf28Ta7C120H24N23O51Si120", "method": "Quenched from the melt with the learned potential PET-MAD, and partly relaxed in r²SCAN with the channel's inner planes held. The barriers use this stack's line-up, HSE06 edges for the channel, and dielectric-dependent PBE0 edges for the vibrating glass. The channel is two mirrored halves, whose backs are capped with hydrogen and face each other across a gap.", "check_against_measurements": {"summary": "Barriers for holes were compared with 18 photoemission values from three groups, mostly of simple oxides on GaN. A change of insulator within one group's values was 0.63 eV off, against 1.03 eV for predicting no change, but among the metal oxides alone it was hardly better than predicting no change. Barriers for electrons failed the same check (1.6 eV off, no better than no change), and oxynitrides, the interface's own dipole and the other properties are unchecked.", "properties": {"barrier for holes": {"bar": "missed, with an error in a change of 0.63 eV, where 0.5 was allowed and predicting no change gives 1.03", "least_change_taken_as_resolved": "0.65 eV"}}, "failed": {"barrier for electrons": "an error in a change of 1.63 eV, against a bar of 0.50 and 1.60 for predicting no change"}}, "known_limit": "Against 12 measured cases on GaN and SiC, ten of this method's conduction edges were within about 0.8 eV, as often high as low. MgO's was about 3 eV too low, and that of an oxide of Al and Ti 1.5 eV too high. So a change in the barrier for electrons between insulators was no better than predicting none.", "caveats": ["By our own rule, a cell is partly crystallised if its cations' strongest Bragg peak is over half a perfect crystal's. Glassy ones have 0.15 to 0.4 of it, and some lie between.", "The hybrid's gaps of these glasses can miss those of real films by about 2 eV either way. Silica's is 9.9 eV against a measured 8.9 (Afanas'ev and Stesmans, 2000), and MgO's barriers on GaN are 2.3 eV for holes and 0.1 for electrons, against a measured 1.2 and 2.8 (Supardan and colleagues, 2019)."], "against_photoemission": "This very pair wasn't compared. In the check's HfO₂ on 4H-SiC, the insulator's conduction edge over the channel's valence edge is 0.23 eV above one group's measured value, and the barrier for holes is 0.57 eV above one group's measured value. Nitrogen moves the valence edge, and this design may miss by another amount.", "quench_ps": 13.8, "partly_crystallised": false, "strongest_bragg_peak_of_the_cations": 0.397, "barriers_ev": {"electrons": 0.042, "holes": 0.936}, "r2scan_gap_at_one_k_point_ev": 2.24, "largest_force_left_ev_angstrom": 0.105, "structure_from_learned_potential": {"lattice_angstrom": [[9.228, 5.328, 0.0], [-9.228, 5.328, 0.0], [0.0, 0.0, 43.785]], "sites_fractional": [["Si", 0.0032, 0.501, 0.6272], ["Si", 0.17, 0.8355, 0.6257], ["Si", 0.0025, 0.0006, 0.6261], ["Si", 0.1681, 0.3316, 0.6276], ["Si", 0.336, 0.6679, 0.624], ["Si", 0.3341, 0.1644, 0.6246], ["Si", 0.5019, 0.4982, 0.6254], ["Si", 0.6661, 0.8257, 0.6265], ["Si", 0.5028, 0.9993, 0.6254], ["Si", 0.671, 0.3345, 0.6268], ["Si", 0.8371, 0.6659, 0.6243], ["Si", 0.8366, 0.1664, 0.6279], ["C", 0.1676, 0.6675, 0.6114], ["C", 0.3362, 0.9991, 0.611], ["C", 0.1676, 0.166, 0.6114], ["C", 0.335, 0.4984, 0.6119], ["C", 0.5041, 0.8334, 0.6109], ["C", 0.503, 0.3326, 0.6122], ["C", 0.6679, 0.6632, 0.611], ["C", 0.8335, 0.9978, 0.6128], ["C", 0.6704, 0.168, 0.6125], ["C", 0.8361, 0.4988, 0.6116], ["C", 0.0034, 0.8352, 0.6114], ["C", 0.0018, 0.3331, 0.6127], ["Si", 0.1663, 0.6667, 0.5684], ["Si", 0.3336, 0.9995, 0.5681], ["Si", 0.1662, 0.1665, 0.5684], ["Si", 0.3332, 0.4992, 0.5685], ["Si", 0.501, 0.8336, 0.5682], ["Si", 0.5009, 0.3335, 0.5685], ["Si", 0.6664, 0.6661, 0.5681], ["Si", 0.8332, 0.9999, 0.569], ["Si", 0.6678, 0.1673, 0.5689], ["Si", 0.8337, 0.4992, 0.5685], ["Si", 0.0008, 0.8341, 0.5683], ["Si", 0.0001, 0.3331, 0.5691], ["C", 0.1667, 0.5, 0.5541], ["C", 0.3333, 0.8333, 0.5541], ["C", 0.1667, 1.0, 0.5541], ["C", 0.3333, 0.3333, 0.5541], ["C", 0.5, 0.6667, 0.5541], ["C", 0.5, 0.1667, 0.5541], ["C", 0.6667, 0.5, 0.5541], ["C", 0.8333, 0.8333, 0.5541], ["C", 0.6667, 1.0, 0.5541], ["C", 0.8333, 0.3333, 0.5541], ["C", 0.0, 0.6667, 0.5541], ["C", 0.0, 0.1667, 0.5541], ["Si", 0.1667, 0.5, 0.5109], ["Si", 0.3333, 0.8333, 0.5109], ["Si", 0.1667, 1.0, 0.5109], ["Si", 0.3333, 0.3333, 0.5109], ["Si", 0.5, 0.6667, 0.5109], ["Si", 0.5, 0.1667, 0.5109], ["Si", 0.6667, 0.5, 0.5109], ["Si", 0.8333, 0.8333, 0.5109], ["Si", 0.6667, 1.0, 0.5109], ["Si", 0.8333, 0.3333, 0.5109], ["Si", 0.0, 0.6667, 0.5109], ["Si", 0.0, 0.1667, 0.5109], ["C", 0.1667, 0.6667, 0.4965], ["C", 0.3333, 0.0, 0.4965], ["C", 0.1667, 0.1667, 0.4965], ["C", 0.3333, 0.5, 0.4965], ["C", 0.5, 0.8333, 0.4965], ["C", 0.5, 0.3333, 0.4965], ["C", 0.6667, 0.6667, 0.4965], ["C", 0.8333, 0.0, 0.4965], ["C", 0.6667, 0.1667, 0.4965], ["C", 0.8333, 0.5, 0.4965], ["C", 0.0, 0.8333, 0.4965], ["C", 0.0, 0.3333, 0.4965], ["Si", 0.1667, 0.6667, 0.4533], ["Si", 0.3333, 0.0, 0.4533], ["Si", 0.1667, 0.1667, 0.4533], ["Si", 0.3333, 0.5, 0.4533], ["Si", 0.5, 0.8333, 0.4533], ["Si", 0.5, 0.3333, 0.4533], ["Si", 0.6667, 0.6667, 0.4533], ["Si", 0.8333, 0.0, 0.4533], ["Si", 0.6667, 0.1667, 0.4533], ["Si", 0.8333, 0.5, 0.4533], ["Si", 0.0, 0.8333, 0.4533], ["Si", 0.0, 0.3333, 0.4533], ["C", 1.0, 0.5, 0.4391], ["C", 0.1667, 0.8333, 0.4391], ["C", 0.0, 0.0, 0.4391], ["C", 0.1667, 0.3333, 0.4391], ["C", 0.3333, 0.6667, 0.4391], ["C", 0.3333, 0.1667, 0.4391], ["C", 0.5, 0.5, 0.4391], ["C", 0.6667, 0.8333, 0.4391], ["C", 0.5, 1.0, 0.4391], ["C", 0.6667, 0.3333, 0.4391], ["C", 0.8333, 0.6667, 0.4391], ["C", 0.8333, 0.1667, 0.4391], ["Si", 1.0, 0.5, 0.3959], ["Si", 0.1667, 0.8333, 0.3959], ["Si", 0.0, 0.0, 0.3959], ["Si", 0.1667, 0.3333, 0.3959], ["Si", 0.3333, 0.6667, 0.3959], ["Si", 0.3333, 0.1667, 0.3959], ["Si", 0.5, 0.5, 0.3959], ["Si", 0.6667, 0.8333, 0.3959], ["Si", 0.5, 1.0, 0.3959], ["Si", 0.6667, 0.3333, 0.3959], ["Si", 0.8333, 0.6667, 0.3959], ["Si", 0.8333, 0.1667, 0.3959], ["C", 0.1667, 0.6667, 0.3815], ["C", 0.3333, 0.0, 0.3815], ["C", 0.1667, 0.1667, 0.3815], ["C", 0.3333, 0.5, 0.3815], ["C", 0.5, 0.8333, 0.3815], ["C", 0.5, 0.3333, 0.3815], ["C", 0.6667, 0.6667, 0.3815], ["C", 0.8333, 0.0, 0.3815], ["C", 0.6667, 0.1667, 0.3815], ["C", 0.8333, 0.5, 0.3815], ["C", 0.0, 0.8333, 0.3815], ["C", 0.0, 0.3333, 0.3815], ["H", 0.1667, 0.6667, 0.357], ["H", 0.3333, 0.0, 0.357], ["H", 0.1667, 0.1667, 0.357], ["H", 0.3333, 0.5, 0.357], ["H", 0.5, 0.8333, 0.357], ["H", 0.5, 0.3333, 0.357], ["H", 0.6667, 0.6667, 0.357], ["H", 0.8333, 0.0, 0.357], ["H", 0.6667, 0.1667, 0.357], ["H", 0.8333, 0.5, 0.357], ["H", 0.0, 0.8333, 0.357], ["H", 0.0, 0.3333, 0.357], ["Si", 0.9997, 0.5027, 0.0006], ["Si", 0.1658, 0.84, 0.9988], ["Si", 0.998, 0.0048, 0.0013], ["Si", 0.1652, 0.337, 0.001], ["Si", 0.3305, 0.6709, 0.0001], ["Si", 0.3309, 0.1689, 0.9996], ["Si", 0.4963, 0.5063, 0.9975], ["Si", 0.6663, 0.8394, 0.9985], ["Si", 0.4985, 0.0035, 0.9986], ["Si", 0.6666, 0.3379, 0.0002], ["Si", 0.8318, 0.6684, 0.0008], ["Si", 0.8319, 0.1692, 0.9992], ["C", 0.1647, 0.6718, 0.0139], ["C", 0.3325, 0.0037, 0.0141], ["C", 0.166, 0.1699, 0.0146], ["C", 0.3316, 0.5036, 0.0142], ["C", 0.4994, 0.8368, 0.0135], ["C", 0.4984, 0.3376, 0.013], ["C", 0.6648, 0.6702, 0.0128], ["C", 0.8317, 0.0034, 0.0144], ["C", 0.6662, 0.1704, 0.0134], ["C", 0.8324, 0.5026, 0.0147], ["C", 0.9979, 0.8365, 0.0141], ["C", 0.9983, 0.3351, 0.0142], ["Si", 0.1665, 0.668, 0.0572], ["Si", 0.3333, 0.0005, 0.0572], ["Si", 0.1668, 0.1672, 0.0577], ["Si", 0.3334, 0.5006, 0.0574], ["Si", 0.5, 0.8341, 0.057], ["Si", 0.4995, 0.334, 0.0569], ["Si", 0.6659, 0.6672, 0.0568], ["Si", 0.8328, 0.0004, 0.0575], ["Si", 0.6664, 0.1671, 0.057], ["Si", 0.8331, 0.5003, 0.0577], ["Si", 0.9998, 0.8338, 0.0575], ["Si", 0.9996, 0.3334, 0.0575], ["C", 0.1667, 0.5, 0.0718], ["C", 0.3333, 0.8333, 0.0718], ["C", 0.1667, 1.0, 0.0718], ["C", 0.3333, 0.3333, 0.0718], ["C", 0.5, 0.6667, 0.0718], ["C", 0.5, 0.1667, 0.0718], ["C", 0.6667, 0.5, 0.0718], ["C", 0.8333, 0.8333, 0.0718], ["C", 0.6667, 1.0, 0.0718], ["C", 0.8333, 0.3333, 0.0718], ["C", 0.0, 0.6667, 0.0718], ["C", 0.0, 0.1667, 0.0718], ["Si", 0.1667, 0.5, 0.115], ["Si", 0.3333, 0.8333, 0.115], ["Si", 0.1667, 1.0, 0.115], ["Si", 0.3333, 0.3333, 0.115], ["Si", 0.5, 0.6667, 0.115], ["Si", 0.5, 0.1667, 0.115], ["Si", 0.6667, 0.5, 0.115], ["Si", 0.8333, 0.8333, 0.115], ["Si", 0.6667, 1.0, 0.115], ["Si", 0.8333, 0.3333, 0.115], ["Si", 0.0, 0.6667, 0.115], ["Si", 0.0, 0.1667, 0.115], ["C", 0.1667, 0.6667, 0.1294], ["C", 0.3333, 0.0, 0.1294], ["C", 0.1667, 0.1667, 0.1294], ["C", 0.3333, 0.5, 0.1294], ["C", 0.5, 0.8333, 0.1294], ["C", 0.5, 0.3333, 0.1294], ["C", 0.6667, 0.6667, 0.1294], ["C", 0.8333, 0.0, 0.1294], ["C", 0.6667, 0.1667, 0.1294], ["C", 0.8333, 0.5, 0.1294], ["C", 0.0, 0.8333, 0.1294], ["C", 0.0, 0.3333, 0.1294], ["Si", 0.1667, 0.6667, 0.1725], ["Si", 0.3333, 0.0, 0.1725], ["Si", 0.1667, 0.1667, 0.1725], ["Si", 0.3333, 0.5, 0.1725], ["Si", 0.5, 0.8333, 0.1725], ["Si", 0.5, 0.3333, 0.1725], ["Si", 0.6667, 0.6667, 0.1725], ["Si", 0.8333, 0.0, 0.1725], ["Si", 0.6667, 0.1667, 0.1725], ["Si", 0.8333, 0.5, 0.1725], ["Si", 0.0, 0.8333, 0.1725], ["Si", 0.0, 0.3333, 0.1725], ["C", 1.0, 0.5, 0.1868], ["C", 0.1667, 0.8333, 0.1868], ["C", 0.0, 0.0, 0.1868], ["C", 0.1667, 0.3333, 0.1868], ["C", 0.3333, 0.6667, 0.1868], ["C", 0.3333, 0.1667, 0.1868], ["C", 0.5, 0.5, 0.1868], ["C", 0.6667, 0.8333, 0.1868], ["C", 0.5, 1.0, 0.1868], ["C", 0.6667, 0.3333, 0.1868], ["C", 0.8333, 0.6667, 0.1868], ["C", 0.8333, 0.1667, 0.1868], ["Si", 1.0, 0.5, 0.23], ["Si", 0.1667, 0.8333, 0.23], ["Si", 0.0, 0.0, 0.23], ["Si", 0.1667, 0.3333, 0.23], ["Si", 0.3333, 0.6667, 0.23], ["Si", 0.3333, 0.1667, 0.23], ["Si", 0.5, 0.5, 0.23], ["Si", 0.6667, 0.8333, 0.23], ["Si", 0.5, 1.0, 0.23], ["Si", 0.6667, 0.3333, 0.23], ["Si", 0.8333, 0.6667, 0.23], ["Si", 0.8333, 0.1667, 0.23], ["C", 0.1667, 0.6667, 0.2444], ["C", 0.3333, 0.0, 0.2444], ["C", 0.1667, 0.1667, 0.2444], ["C", 0.3333, 0.5, 0.2444], ["C", 0.5, 0.8333, 0.2444], ["C", 0.5, 0.3333, 0.2444], ["C", 0.6667, 0.6667, 0.2444], ["C", 0.8333, 0.0, 0.2444], ["C", 0.6667, 0.1667, 0.2444], ["C", 0.8333, 0.5, 0.2444], ["C", 0.0, 0.8333, 0.2444], ["C", 0.0, 0.3333, 0.2444], ["H", 0.1667, 0.6667, 0.2689], ["H", 0.3333, 0.0, 0.2689], ["H", 0.1667, 0.1667, 0.2689], ["H", 0.3333, 0.5, 0.2689], ["H", 0.5, 0.8333, 0.2689], ["H", 0.5, 0.3333, 0.2689], ["H", 0.6667, 0.6667, 0.2689], ["H", 0.8333, 0.0, 0.2689], ["H", 0.6667, 0.1667, 0.2689], ["H", 0.8333, 0.5, 0.2689], ["H", 0.0, 0.8333, 0.2689], ["H", 0.0, 0.3333, 0.2689], ["O", 0.7026, 0.3255, 0.8406], ["Ta", 0.8995, 0.6406, 0.7501], ["Ta", 0.1604, 0.1804, 0.9356], ["Hf", 0.3451, 0.5528, 0.9307], ["Hf", 0.1371, 0.4703, 0.7504], ["Hf", 0.112, 0.2594, 0.8094], ["O", 0.4637, 0.3224, 0.8393], ["Hf", 0.8474, 0.8102, 0.6917], ["N", 0.1614, 0.859, 0.9595], ["O", 0.7474, 0.3942, 0.7257], ["O", 0.4968, 0.7235, 0.8332], ["Hf", 0.1747, 0.6754, 0.691], ["Ta", 0.9835, 0.8226, 0.9354], ["O", 0.8281, 0.1614, 0.9617], ["N", 0.8467, 0.7951, 0.7676], ["N", 0.8345, 0.1615, 0.6682], ["O", 0.2095, 0.1263, 0.7845], ["N", 0.0456, 0.586, 0.8387], ["N", 0.4483, 0.2106, 0.7191], ["O", 0.1641, 0.3293, 0.9628], ["Hf", 0.7975, 0.0803, 0.7569], ["N", 0.4862, 0.5091, 0.9582], ["N", 0.07, 0.421, 0.7939], ["O", 0.0265, 0.8572, 0.7202], ["O", 0.5251, 0.3279, 0.7759], ["N", 0.3416, 0.6719, 0.6629], ["O", 0.5105, 0.9979, 0.6627], ["O", 0.4862, 0.696, 0.9023], ["O", 0.6477, 0.0451, 0.8952], ["O", 0.3307, 0.1559, 0.6614], ["Hf", 0.335, 0.2755, 0.7519], ["N", 0.8375, 0.5324, 0.7885], ["O", 0.2776, 0.5768, 0.7149], ["Hf", 0.042, 0.3297, 0.8785], ["O", 0.8442, 0.6679, 0.9624], ["N", 0.0056, 0.5095, 0.6666], ["Hf", 0.2773, 0.8302, 0.7602], ["O", 0.6681, 0.888, 0.7776], ["N", 0.0949, 0.8211, 0.7784], ["O", 0.3206, 0.6632, 0.963], ["O", 0.6767, 0.859, 0.9613], ["O", 0.4559, 0.1633, 0.9048], ["O", 0.8366, 0.9835, 0.7161], ["Hf", 0.65, 0.9763, 0.6887], ["Ta", 0.032, 0.178, 0.6944], ["Ta", 0.3437, 0.9887, 0.9346], ["O", 0.862, 0.3418, 0.8995], ["N", 0.1126, 0.1602, 0.8548], ["Ta", 0.45, 0.6249, 0.6903], ["O", 0.5731, 0.5941, 0.7913], ["O", 0.176, 0.8429, 0.6637], ["N", 0.9766, 0.6774, 0.9098], ["O", 0.6691, 0.4225, 0.9049], ["O", 0.5478, 0.7834, 0.7194], ["O", 0.9309, 0.908, 0.8233], ["Hf", 0.585, 0.1997, 0.754], ["O", 0.9705, 0.1009, 0.7777], ["O", 0.5045, 0.4978, 0.6644], ["Hf", 0.5006, 0.3498, 0.936], ["O", 0.8545, 0.8798, 0.9121], ["O", 0.1328, 0.0082, 0.9117], ["Hf", 0.6252, 0.4529, 0.8135], ["N", 0.6579, 0.8038, 0.6663], ["Hf", 0.6543, 0.2445, 0.883], ["Hf", 0.9656, 0.9585, 0.8687], ["Ta", 0.043, 0.9679, 0.7611], ["Hf", 0.3135, 0.312, 0.8646], ["Hf", 0.1437, 0.7075, 0.8793], ["O", 0.9996, 0.9972, 0.6648], ["O", 0.9285, 0.2515, 0.8403], ["Hf", 0.2601, 0.6095, 0.8218], ["O", 0.8415, 0.6728, 0.6613], ["N", 0.7378, 0.6293, 0.7205], ["Hf", 0.8593, 0.4835, 0.9315], ["O", 0.6726, 0.3563, 0.9619], ["O", 0.3038, 0.6739, 0.777], ["O", 0.9856, 0.1645, 0.9102], ["N", 0.2408, 0.4322, 0.8441], ["O", 0.7601, 0.2213, 0.7801], ["N", 0.0549, 0.606, 0.733], ["N", 0.1568, 0.3096, 0.6663], ["Hf", 0.5922, 0.4148, 0.7003], ["O", 0.7377, 0.9055, 0.8587], ["O", 0.1641, 0.5296, 0.8995], ["Hf", 0.703, 0.7963, 0.8183], ["Hf", 0.7712, 0.0115, 0.9299], ["O", 0.9903, 0.4932, 0.9636], ["Hf", 0.5146, 0.8391, 0.8725], ["Hf", 0.9683, 0.7314, 0.8197], ["O", 0.2599, 0.3884, 0.772], ["Hf", 0.2608, 0.0357, 0.6979], ["O", 0.6794, 0.3449, 0.6652], ["O", 0.44, 0.0148, 0.772], ["O", 0.3202, 0.7862, 0.8495], ["O", 0.3311, 0.8559, 0.9033], ["O", 0.6666, 0.1041, 0.7245], ["O", 0.0683, 0.8394, 0.8596], ["Hf", 0.8656, 0.3492, 0.6947], ["O", 0.7542, 0.6433, 0.8359], ["N", 0.9842, 0.2904, 0.7243], ["N", 0.1552, 0.1282, 0.7237], ["N", 0.4872, 0.0048, 0.9597], ["Hf", 0.8932, 0.3943, 0.8147], ["N", 0.3212, 0.1707, 0.959], ["O", 0.3018, 0.8788, 0.7155], ["Hf", 0.6311, 0.6983, 0.7522], ["N", 0.3088, 0.3418, 0.9111], ["O", 0.0011, 0.0138, 0.963], ["O", 0.4596, 0.4837, 0.7235]]}, "structure_after_r2scan": {"lattice_angstrom": [[9.228, 5.328, 0.0], [-9.228, 5.328, 0.0], [0.0, 0.0, 43.785]], "sites_fractional": [["Si", 0.0015, 0.4982, 0.6273], ["Si", 0.1689, 0.8334, 0.6256], ["Si", 0.0013, 0.9978, 0.6259], ["Si", 0.1667, 0.3291, 0.6277], ["Si", 0.3351, 0.6664, 0.6244], ["Si", 0.3338, 0.1631, 0.6247], ["Si", 0.5015, 0.4965, 0.6252], ["Si", 0.6651, 0.8236, 0.6265], ["Si", 0.5016, 0.9978, 0.6254], ["Si", 0.6698, 0.3324, 0.6267], ["Si", 0.8358, 0.6635, 0.6241], ["Si", 0.8353, 0.164, 0.6279], ["C", 0.1667, 0.6656, 0.6117], ["C", 0.3353, 0.9978, 0.6111], ["C", 0.167, 0.1641, 0.6116], ["C", 0.3341, 0.4966, 0.6121], ["C", 0.5029, 0.832, 0.611], ["C", 0.5022, 0.331, 0.6121], ["C", 0.6672, 0.6615, 0.6108], ["C", 0.8329, 0.9961, 0.6128], ["C", 0.6693, 0.1661, 0.6125], ["C", 0.835, 0.4969, 0.6116], ["C", 0.0024, 0.833, 0.6114], ["C", 0.0009, 0.3311, 0.6127], ["Si", 0.1662, 0.6663, 0.5685], ["Si", 0.3335, 0.9992, 0.5682], ["Si", 0.1661, 0.1661, 0.5685], ["Si", 0.333, 0.4988, 0.5686], ["Si", 0.5008, 0.8332, 0.5683], ["Si", 0.5008, 0.3331, 0.5685], ["Si", 0.6663, 0.6658, 0.5681], ["Si", 0.833, 0.9994, 0.569], ["Si", 0.6677, 0.167, 0.5689], ["Si", 0.8336, 0.4989, 0.5685], ["Si", 0.0007, 0.8337, 0.5683], ["Si", 0.9999, 0.3327, 0.5692], ["C", 0.1667, 0.5, 0.5541], ["C", 0.3333, 0.8333, 0.5541], ["C", 0.1667, 1.0, 0.5541], ["C", 0.3333, 0.3333, 0.5541], ["C", 0.5, 0.6667, 0.5541], ["C", 0.5, 0.1667, 0.5541], ["C", 0.6667, 0.5, 0.5541], ["C", 0.8333, 0.8333, 0.5541], ["C", 0.6667, 1.0, 0.5541], ["C", 0.8333, 0.3333, 0.5541], ["C", 0.0, 0.6667, 0.5541], ["C", 0.0, 0.1667, 0.5541], ["Si", 0.1667, 0.5, 0.5109], ["Si", 0.3333, 0.8333, 0.5109], ["Si", 0.1667, 1.0, 0.5109], ["Si", 0.3333, 0.3333, 0.5109], ["Si", 0.5, 0.6667, 0.5109], ["Si", 0.5, 0.1667, 0.5109], ["Si", 0.6667, 0.5, 0.5109], ["Si", 0.8333, 0.8333, 0.5109], ["Si", 0.6667, 1.0, 0.5109], ["Si", 0.8333, 0.3333, 0.5109], ["Si", 0.0, 0.6667, 0.5109], ["Si", 0.0, 0.1667, 0.5109], ["C", 0.1667, 0.6667, 0.4965], ["C", 0.3333, 0.0, 0.4965], ["C", 0.1667, 0.1667, 0.4965], ["C", 0.3333, 0.5, 0.4965], ["C", 0.5, 0.8333, 0.4965], ["C", 0.5, 0.3333, 0.4965], ["C", 0.6667, 0.6667, 0.4965], ["C", 0.8333, 0.0, 0.4965], ["C", 0.6667, 0.1667, 0.4965], ["C", 0.8333, 0.5, 0.4965], ["C", 0.0, 0.8333, 0.4965], ["C", 0.0, 0.3333, 0.4965], ["Si", 0.1667, 0.6667, 0.4533], ["Si", 0.3333, 0.0, 0.4533], ["Si", 0.1667, 0.1667, 0.4533], ["Si", 0.3333, 0.5, 0.4533], ["Si", 0.5, 0.8333, 0.4533], ["Si", 0.5, 0.3333, 0.4533], ["Si", 0.6667, 0.6667, 0.4533], ["Si", 0.8333, 0.0, 0.4533], ["Si", 0.6667, 0.1667, 0.4533], ["Si", 0.8333, 0.5, 0.4533], ["Si", 0.0, 0.8333, 0.4533], ["Si", 0.0, 0.3333, 0.4533], ["C", 1.0, 0.5, 0.4391], ["C", 0.1667, 0.8333, 0.4391], ["C", 0.0, 0.0, 0.4391], ["C", 0.1667, 0.3333, 0.4391], ["C", 0.3333, 0.6667, 0.4391], ["C", 0.3333, 0.1667, 0.4391], ["C", 0.5, 0.5, 0.4391], ["C", 0.6667, 0.8333, 0.4391], ["C", 0.5, 1.0, 0.4391], ["C", 0.6667, 0.3333, 0.4391], ["C", 0.8333, 0.6667, 0.4391], ["C", 0.8333, 0.1667, 0.4391], ["Si", 1.0, 0.5, 0.3959], ["Si", 0.1667, 0.8333, 0.3959], ["Si", 0.0, 0.0, 0.3959], ["Si", 0.1667, 0.3333, 0.3959], ["Si", 0.3333, 0.6667, 0.3959], ["Si", 0.3333, 0.1667, 0.3959], ["Si", 0.5, 0.5, 0.3959], ["Si", 0.6667, 0.8333, 0.3959], ["Si", 0.5, 1.0, 0.3959], ["Si", 0.6667, 0.3333, 0.3959], ["Si", 0.8333, 0.6667, 0.3959], ["Si", 0.8333, 0.1667, 0.3959], ["C", 0.1667, 0.6667, 0.3815], ["C", 0.3333, 0.0, 0.3815], ["C", 0.1667, 0.1667, 0.3815], ["C", 0.3333, 0.5, 0.3815], ["C", 0.5, 0.8333, 0.3815], ["C", 0.5, 0.3333, 0.3815], ["C", 0.6667, 0.6667, 0.3815], ["C", 0.8333, 0.0, 0.3815], ["C", 0.6667, 0.1667, 0.3815], ["C", 0.8333, 0.5, 0.3815], ["C", 0.0, 0.8333, 0.3815], ["C", 0.0, 0.3333, 0.3815], ["H", 0.1667, 0.6667, 0.357], ["H", 0.3333, 0.0, 0.357], ["H", 0.1667, 0.1667, 0.357], ["H", 0.3333, 0.5, 0.357], ["H", 0.5, 0.8333, 0.357], ["H", 0.5, 0.3333, 0.357], ["H", 0.6667, 0.6667, 0.357], ["H", 0.8333, 0.0, 0.357], ["H", 0.6667, 0.1667, 0.357], ["H", 0.8333, 0.5, 0.357], ["H", 0.0, 0.8333, 0.357], ["H", 0.0, 0.3333, 0.357], ["Si", 0.9992, 0.5004, 0.0008], ["Si", 0.1652, 0.8376, 0.9991], ["Si", 0.9972, 0.0027, 0.0015], ["Si", 0.1646, 0.3347, 0.001], ["Si", 0.33, 0.6682, 0.0003], ["Si", 0.3306, 0.1666, 0.9995], ["Si", 0.4963, 0.5042, 0.9977], ["Si", 0.6658, 0.8373, 0.999], ["Si", 0.4975, 0.0013, 0.999], ["Si", 0.6668, 0.3368, 0.0006], ["Si", 0.8316, 0.6672, 0.0013], ["Si", 0.8311, 0.167, 0.9994], ["C", 0.1645, 0.6697, 0.014], ["C", 0.3319, 0.0019, 0.0144], ["C", 0.1657, 0.1682, 0.0146], ["C", 0.331, 0.5015, 0.0144], ["C", 0.4988, 0.8348, 0.0137], ["C", 0.4984, 0.3359, 0.0131], ["C", 0.6646, 0.6686, 0.0131], ["C", 0.8313, 0.0019, 0.0147], ["C", 0.6657, 0.1689, 0.0135], ["C", 0.8326, 0.5015, 0.0149], ["C", 0.9978, 0.8352, 0.0145], ["C", 0.9979, 0.3331, 0.0143], ["Si", 0.1664, 0.6675, 0.0572], ["Si", 0.3331, 0.0002, 0.0573], ["Si", 0.1668, 0.1668, 0.0577], ["Si", 0.3332, 0.5001, 0.0573], ["Si", 0.4998, 0.8336, 0.057], ["Si", 0.4994, 0.3336, 0.0569], ["Si", 0.6658, 0.6668, 0.0569], ["Si", 0.8327, 0.0001, 0.0575], ["Si", 0.6663, 0.1668, 0.0571], ["Si", 0.8331, 0.5001, 0.0578], ["Si", 0.9998, 0.8336, 0.0576], ["Si", 0.9995, 0.3329, 0.0575], ["C", 0.1667, 0.5, 0.0718], ["C", 0.3333, 0.8333, 0.0718], ["C", 0.1667, 1.0, 0.0718], ["C", 0.3333, 0.3333, 0.0718], ["C", 0.5, 0.6667, 0.0718], ["C", 0.5, 0.1667, 0.0718], ["C", 0.6667, 0.5, 0.0718], ["C", 0.8333, 0.8333, 0.0718], ["C", 0.6667, 1.0, 0.0718], ["C", 0.8333, 0.3333, 0.0718], ["C", 0.0, 0.6667, 0.0718], ["C", 0.0, 0.1667, 0.0718], ["Si", 0.1667, 0.5, 0.115], ["Si", 0.3333, 0.8333, 0.115], ["Si", 0.1667, 1.0, 0.115], ["Si", 0.3333, 0.3333, 0.115], ["Si", 0.5, 0.6667, 0.115], ["Si", 0.5, 0.1667, 0.115], ["Si", 0.6667, 0.5, 0.115], ["Si", 0.8333, 0.8333, 0.115], ["Si", 0.6667, 1.0, 0.115], ["Si", 0.8333, 0.3333, 0.115], ["Si", 0.0, 0.6667, 0.115], ["Si", 0.0, 0.1667, 0.115], ["C", 0.1667, 0.6667, 0.1294], ["C", 0.3333, 0.0, 0.1294], ["C", 0.1667, 0.1667, 0.1294], ["C", 0.3333, 0.5, 0.1294], ["C", 0.5, 0.8333, 0.1294], ["C", 0.5, 0.3333, 0.1294], ["C", 0.6667, 0.6667, 0.1294], ["C", 0.8333, 0.0, 0.1294], ["C", 0.6667, 0.1667, 0.1294], ["C", 0.8333, 0.5, 0.1294], ["C", 0.0, 0.8333, 0.1294], ["C", 0.0, 0.3333, 0.1294], ["Si", 0.1667, 0.6667, 0.1725], ["Si", 0.3333, 0.0, 0.1725], ["Si", 0.1667, 0.1667, 0.1725], ["Si", 0.3333, 0.5, 0.1725], ["Si", 0.5, 0.8333, 0.1725], ["Si", 0.5, 0.3333, 0.1725], ["Si", 0.6667, 0.6667, 0.1725], ["Si", 0.8333, 0.0, 0.1725], ["Si", 0.6667, 0.1667, 0.1725], ["Si", 0.8333, 0.5, 0.1725], ["Si", 0.0, 0.8333, 0.1725], ["Si", 0.0, 0.3333, 0.1725], ["C", 1.0, 0.5, 0.1868], ["C", 0.1667, 0.8333, 0.1868], ["C", 0.0, 0.0, 0.1868], ["C", 0.1667, 0.3333, 0.1868], ["C", 0.3333, 0.6667, 0.1868], ["C", 0.3333, 0.1667, 0.1868], ["C", 0.5, 0.5, 0.1868], ["C", 0.6667, 0.8333, 0.1868], ["C", 0.5, 1.0, 0.1868], ["C", 0.6667, 0.3333, 0.1868], ["C", 0.8333, 0.6667, 0.1868], ["C", 0.8333, 0.1667, 0.1868], ["Si", 1.0, 0.5, 0.23], ["Si", 0.1667, 0.8333, 0.23], ["Si", 0.0, 0.0, 0.23], ["Si", 0.1667, 0.3333, 0.23], ["Si", 0.3333, 0.6667, 0.23], ["Si", 0.3333, 0.1667, 0.23], ["Si", 0.5, 0.5, 0.23], ["Si", 0.6667, 0.8333, 0.23], ["Si", 0.5, 1.0, 0.23], ["Si", 0.6667, 0.3333, 0.23], ["Si", 0.8333, 0.6667, 0.23], ["Si", 0.8333, 0.1667, 0.23], ["C", 0.1667, 0.6667, 0.2444], ["C", 0.3333, 0.0, 0.2444], ["C", 0.1667, 0.1667, 0.2444], ["C", 0.3333, 0.5, 0.2444], ["C", 0.5, 0.8333, 0.2444], ["C", 0.5, 0.3333, 0.2444], ["C", 0.6667, 0.6667, 0.2444], ["C", 0.8333, 0.0, 0.2444], ["C", 0.6667, 0.1667, 0.2444], ["C", 0.8333, 0.5, 0.2444], ["C", 0.0, 0.8333, 0.2444], ["C", 0.0, 0.3333, 0.2444], ["H", 0.1667, 0.6667, 0.2689], ["H", 0.3333, 0.0, 0.2689], ["H", 0.1667, 0.1667, 0.2689], ["H", 0.3333, 0.5, 0.2689], ["H", 0.5, 0.8333, 0.2689], ["H", 0.5, 0.3333, 0.2689], ["H", 0.6667, 0.6667, 0.2689], ["H", 0.8333, 0.0, 0.2689], ["H", 0.6667, 0.1667, 0.2689], ["H", 0.8333, 0.5, 0.2689], ["H", 0.0, 0.8333, 0.2689], ["H", 0.0, 0.3333, 0.2689], ["O", 0.7014, 0.3153, 0.8406], ["Ta", 0.8932, 0.6278, 0.7494], ["Ta", 0.1596, 0.1753, 0.9355], ["Hf", 0.3424, 0.546, 0.9312], ["Hf", 0.133, 0.4615, 0.7505], ["Hf", 0.1074, 0.2478, 0.8096], ["O", 0.4669, 0.3177, 0.8399], ["Hf", 0.8434, 0.8033, 0.6915], ["N", 0.1607, 0.8567, 0.9599], ["O", 0.7457, 0.3922, 0.7263], ["O", 0.4974, 0.7141, 0.8332], ["Hf", 0.1719, 0.6698, 0.6908], ["Ta", 0.9817, 0.8139, 0.9356], ["O", 0.8261, 0.1568, 0.9619], ["N", 0.8419, 0.7852, 0.7685], ["N", 0.8328, 0.1562, 0.6684], ["O", 0.2061, 0.1154, 0.7841], ["N", 0.0455, 0.5786, 0.8384], ["N", 0.4463, 0.2017, 0.7193], ["O", 0.1638, 0.3252, 0.9628], ["Hf", 0.7993, 0.0776, 0.7562], ["N", 0.4846, 0.5027, 0.9585], ["N", 0.0684, 0.41, 0.7942], ["O", 0.0176, 0.8437, 0.7207], ["O", 0.5189, 0.3164, 0.7762], ["N", 0.3388, 0.6678, 0.6634], ["O", 0.5084, 0.9954, 0.6628], ["O", 0.4852, 0.6873, 0.9024], ["O", 0.6462, 0.0354, 0.8959], ["O", 0.3328, 0.1575, 0.6617], ["Hf", 0.3305, 0.2667, 0.7518], ["N", 0.8353, 0.5246, 0.7885], ["O", 0.2744, 0.5703, 0.7152], ["Hf", 0.0412, 0.3201, 0.8784], ["O", 0.8435, 0.6675, 0.9631], ["N", 0.0021, 0.5025, 0.6669], ["Hf", 0.2735, 0.8207, 0.76], ["O", 0.6682, 0.8837, 0.7774], ["N", 0.0921, 0.8123, 0.7782], ["O", 0.3215, 0.6587, 0.9632], ["O", 0.6764, 0.8551, 0.9618], ["O", 0.4537, 0.1554, 0.9045], ["O", 0.8324, 0.9752, 0.7162], ["Hf", 0.6462, 0.9715, 0.6887], ["Ta", 0.0302, 0.172, 0.6941], ["Ta", 0.3422, 0.9836, 0.9348], ["O", 0.8598, 0.3303, 0.8993], ["N", 0.111, 0.1522, 0.8557], ["Ta", 0.446, 0.6183, 0.6904], ["O", 0.5701, 0.5857, 0.7909], ["O", 0.1746, 0.839, 0.6637], ["N", 0.9767, 0.6677, 0.9107], ["O", 0.6689, 0.4123, 0.9051], ["O", 0.5432, 0.7774, 0.7194], ["O", 0.9333, 0.9016, 0.8236], ["Hf", 0.5797, 0.1888, 0.7544], ["O", 0.966, 0.0901, 0.7781], ["O", 0.5028, 0.4946, 0.6641], ["Hf", 0.5012, 0.3455, 0.9362], ["O", 0.8544, 0.8719, 0.9124], ["O", 0.1329, 0.0015, 0.9122], ["Hf", 0.6235, 0.4461, 0.8128], ["N", 0.6561, 0.8007, 0.6663], ["Hf", 0.6518, 0.2351, 0.8829], ["Hf", 0.9655, 0.9493, 0.8689], ["Ta", 0.0381, 0.9564, 0.761], ["Hf", 0.3139, 0.3025, 0.8648], ["Hf", 0.1428, 0.6991, 0.8797], ["O", 0.9971, 0.9923, 0.6647], ["O", 0.9281, 0.2432, 0.8403], ["Hf", 0.26, 0.6002, 0.822], ["O", 0.8403, 0.6692, 0.6611], ["N", 0.7312, 0.6231, 0.7205], ["Hf", 0.8593, 0.4718, 0.9311], ["O", 0.6723, 0.354, 0.9623], ["O", 0.299, 0.6649, 0.7771], ["O", 0.9856, 0.1584, 0.9109], ["N", 0.24, 0.4224, 0.8444], ["O", 0.7567, 0.2132, 0.7801], ["N", 0.0523, 0.5983, 0.7331], ["N", 0.1545, 0.307, 0.6667], ["Hf", 0.5871, 0.4067, 0.7], ["O", 0.738, 0.897, 0.8586], ["O", 0.1599, 0.5191, 0.9001], ["Hf", 0.704, 0.7903, 0.8179], ["Hf", 0.773, 0.0059, 0.9304], ["O", 0.9895, 0.4894, 0.9639], ["Hf", 0.5163, 0.8298, 0.8725], ["Hf", 0.9687, 0.7235, 0.8198], ["O", 0.2556, 0.379, 0.7716], ["Hf", 0.262, 0.0313, 0.6971], ["O", 0.678, 0.3405, 0.6652], ["O", 0.4359, 0.0042, 0.7723], ["O", 0.3208, 0.7754, 0.8503], ["O", 0.3243, 0.8454, 0.9043], ["O", 0.6643, 0.0998, 0.7242], ["O", 0.0669, 0.8296, 0.8601], ["Hf", 0.8614, 0.3431, 0.6947], ["O", 0.7539, 0.6366, 0.8351], ["N", 0.9778, 0.2795, 0.7246], ["N", 0.1508, 0.1173, 0.7234], ["N", 0.485, 0.0018, 0.9602], ["Hf", 0.8907, 0.3856, 0.8144], ["N", 0.3222, 0.1659, 0.959], ["O", 0.2972, 0.8721, 0.7156], ["Hf", 0.6282, 0.6948, 0.7523], ["N", 0.3094, 0.3357, 0.9111], ["O", 0.9995, 0.0102, 0.9632], ["O", 0.4526, 0.4721, 0.723]]}, "definitions": "The barrier for holes is the channel's valence edge less the insulator's, and that for electrons is the insulator's conduction edge less the channel's. By our own rule, the glass's valence edge passes over one filled level for every 20 anions, which in oxides usually puts it 0.2 to 0.7 eV under the highest, and with nitrogen can put it further. Its conduction edge passes over up to as many empty levels that are spread over fewer than ten atoms.", "run_times": ["r²SCAN and HSE06 on the channel's crystal (8 atoms): 8 s on 16 vCPUs (Intel Xeon).", "melt, quench and vibrations of the glass with PET-MAD, 6 runs (99 atoms): 2,297 to 2,352 s each on 4 vCPUs (AMD EPYC).", "r²SCAN relaxation of the glass in the DFT code, 6 runs (99 atoms): 277 to 513 s each on 16 vCPUs (Intel Xeon).", "levels of the glass in the DFT code, once with HSE06 and twice with dielectric-dependent PBE0, 6 runs (99 atoms): 551 to 1,464 s each on 16 vCPUs (Intel Xeon).", "melt and quench of the insulator on the channel with PET-MAD, 10 runs (277 atoms): 806 to 3,951 s each on 16 vCPUs (AMD EPYC, Intel Xeon).", "r²SCAN relaxation of the stack in the DFT code, 10 runs (373 atoms): 247 to 814 s each on 16 vCPUs (Intel Xeon)."]}